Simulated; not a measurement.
{"material": "amorphous SiO₂/largely crystalline HfO₂ with an oxide layer of 75% Ta and 25% Y", "family": "dipole layers between amorphous silica and largely crystalline hafnia", "design": {"dopant": "Ta", "codopant": "Y", "share": 25}, "added_cations_1e14_per_cm2": {"Ta": 5.44, "Y": 1.81}, "method": "Learned potentials made this structure. NEP89 quenched the two films, and PET-MAD relaxed them, and then, with every mass set to 25 u, melted the middle of the stack at 5000 K, held it at 3200 K for 4.5 ps, cooled it to 1400 K in 9 ps and then to 100 K, and relaxed it. r²SCAN at 500 eV (PAW, Γ point, dipole correction) then relaxed it for up to 12 steps, towards 0.12 eV/Å. Atoms tagged 0 stayed where the potentials put them, and those tagged 2 moved as one body. The undoped stacks' and crystalline oxides' values were calculated beforehand in the DFT code, with the same PAW files. A threshold shift is the vacuum step of a blank, which is the same stack with a layer of HfO₂, less this stack's.", "check_against_measurements": "This method missed its check: for six elements, differences between mean shifts were 0.32 V off, where 0.25 was allowed and predicting no change gives 0.44. That supports a large change's direction, and not its size. The other quantities are unchecked. Measured with Y alone, in other stacks: −0.14 V for 0.1 nm of its oxide, and −0.22 V for 0.7 nm (Zheng et al., IEEE Transactions on Electron Devices, 2022).", "limits": "There is no silicon channel, gate metal or fixed charge, and the layer was put at the interface by hand. The potentials have no explicit long-range electrostatics. PET-MAD's energies favour large dipoles more than r²SCAN's do, so it probably exaggerates differences between layers. The slab's free faces can set its gap. The melt's height is fixed by an assumed volume for each oxide, which the added thickness mostly repeats.", "note": "This is one small glass. Its step scatters from glass to glass by 0.6 to 1.2 V, depending on the layer, so only the mean of many is a prediction. A state's shares are as the DFT code divides it among the atoms, and another division would give other shares.", "zero_of_the_shifts": "The blank only adds HfO₂ to HfO₂, which should shift nothing, yet its vacuum step lies 0.26 ± 0.05 V from that of the stack with no layer, for an unknown cause. So the zero of these shifts is unsure by about that much, and those from the blank were mostly more negative than the measured ones. This layer's mean shift is negative from the blank and positive from the stack with no layer, so the calculation doesn't show which way it moves a threshold.", "threshold_shift_of_all_cells_V": {"mean": -0.207, "standard_error": 0.069, "cells": 126, "mean_from_the_stack_with_no_layer": 0.056}, "r2SCAN": {"vacuum_step_hafnia_less_silica_eV": -2.311, "slab_gap_eV": 3.6, "highest_filled_state_shares": {"O": 0.96, "Si": 0.03, "Hf": 0.0, "Y": 0.01, "Ta": 0.0}, "lowest_empty_state_shares": {"O": 0.32, "Si": 0.0, "Hf": 0.06, "Y": 0.01, "Ta": 0.61}, "threshold_shift_V": 0.616, "largest_force_left_eV_per_angstrom": 0.108, "dopants": {"Ta": {"effective_coordination_number": 5.27, "oxygen_bond_angstrom": 1.964, "share_of_its_oxygens_on_Si": 0.1, "share_of_its_oxygens_on_Hf": 0.72}, "Y": {"effective_coordination_number": 5.15, "oxygen_bond_angstrom": 2.241, "share_of_its_oxygens_on_Si": 0.4, "share_of_its_oxygens_on_Hf": 0.5}}, "Si_O_Si_bridges": 43, "oxygens_on_one_Si": 10, "O_O_bonds": 0}, "structure_from_the_learned_potentials": {"cell_angstrom": [10.5, 10.5, 30.0], "elements": "O O O O O Si Si O O O O O O O Si O O Si O O O Si Si Si Si O O Si O O O Si O Si O O O O O O O Si O O O Si O Si O O Si Si O O Si O Si O O Si Si O O O Si O Si O O Si O Si O O O O Hf Hf O Hf Hf O O O O O O O O Hf O O Hf Hf O Hf O Hf Hf O O O Hf O Hf Hf O Hf O Hf O O O O Hf O Hf Hf O Hf O Hf O Hf O O O O O O O O O O O O O O O Hf Hf Hf O O O O O O Y O O Y O O Ta O Ta O O O O O O O Ta Ta O O Ta Ta", "tags": "00010000110000011110000101110100111110010010011010111110110100111001111021121221221111122221212221111121122211212212122211121112221211222121211211111111111111111111111111", "positions_angstrom": [[8.595, 2.858, 5.355], [7.49, 2.323, 7.666], [4.572, 2.184, 7.95], [4.602, 6.3, 11.782], [8.938, 7.068, 8.607], [7.246, 3.088, 6.256], [4.482, 1.883, 6.361], [7.182, 4.684, 6.539], [8.058, 3.363, 12.156], [3.354, 0.707, 9.883], [0.291, 10.341, 8.02], [3.583, 8.041, 5.903], [9.866, 8.601, 6.314], [5.073, 6.066, 6.468], [10.054, 2.414, 5.958], [10.224, 4.585, 11.556], [2.033, 5.862, 12.007], [4.785, 1.419, 9.37], [9.496, 0.931, 13.654], [5.875, 2.416, 5.676], [7.478, 7.368, 6.505], [3.532, 6.531, 6.507], [8.811, 2.454, 8.588], [4.423, 7.915, 11.924], [6.568, 6.095, 7.042], [8.711, 3.71, 9.561], [4.105, 8.514, 10.421], [2.92, 3.821, 14.228], [2.935, 6.519, 8.028], [3.335, 4.713, 10.1], [10.207, 0.818, 5.62], [3.209, 9.513, 6.491], [3.673, 4.011, 12.784], [9.973, 8.7, 11.744], [2.168, 6.534, 17.712], [9.547, 8.927, 15.004], [9.004, 1.144, 9.508], [2.65, 5.409, 5.694], [6.499, 6.269, 8.663], [5.557, 2.126, 10.633], [4.184, 0.282, 6.116], [2.167, 3.931, 6.235], [0.982, 5.832, 9.627], [8.343, 9.506, 8.132], [10.048, 2.59, 7.568], [7.676, 6.797, 9.64], [5.444, 10.015, 17.306], [9.527, 10.202, 9.03], [7.969, 5.759, 10.836], [0.786, 3.398, 5.531], [3.456, 5.181, 11.664], [10.267, 10.107, 14.15], [10.028, 9.397, 10.311], [5.421, 10.423, 9.023], [0.648, 5.854, 11.214], [2.064, 4.099, 7.869], [3.968, 9.734, 9.4], [1.544, 4.698, 14.329], [1.741, 9.798, 5.896], [8.698, 4.318, 11.055], [8.673, 8.107, 7.338], [3.147, 9.31, 8.093], [10.358, 7.177, 11.608], [5.863, 8.423, 12.503], [7.105, 9.023, 11.684], [3.262, 2.797, 5.83], [2.335, 5.307, 8.94], [7.221, 8.202, 10.293], [6.936, 0.118, 11.523], [5.808, 1.201, 12.011], [8.52, 8.805, 12.44], [0.245, 10.005, 6.43], [3.873, 2.818, 24.578], [2.62, 2.998, 20.679], [5.044, 2.822, 21.069], [1.432, 2.818, 24.639], [8.248, 2.434, 13.904], [2.581, 4.567, 24.213], [9.081, 8.067, 22.624], [9.017, 1.478, 17.158], [10.493, 6.316, 23.114], [9.122, 9.822, 24.574], [5.529, 2.188, 16.719], [10.231, 2.824, 20.947], [1.948, 0.619, 20.007], [4.71, 9.769, 20.899], [9.417, 5.34, 18.662], [9.121, 2.822, 24.577], [6.68, 2.819, 24.631], [2.58, 1.067, 24.212], [6.361, 1.07, 22.813], [4.981, 6.325, 21.019], [7.827, 4.569, 24.206], [4.075, 4.574, 20.481], [1.432, 9.816, 24.637], [10.494, 2.819, 23.108], [9.084, 1.075, 22.621], [5.774, 0.63, 15.607], [8.71, 1.195, 20.486], [5.111, 4.294, 18.836], [8.192, 6.676, 16.425], [6.346, 1.741, 13.506], [2.58, 8.066, 24.214], [1.089, 4.405, 19.014], [8.78, 4.746, 20.508], [5.242, 6.32, 23.104], [6.357, 4.57, 22.814], [7.828, 8.068, 24.206], [1.961, 10.056, 17.443], [2.016, 1.298, 16.219], [3.833, 1.07, 22.627], [2.345, 2.286, 17.954], [6.681, 6.32, 24.63], [3.874, 9.822, 24.584], [8.618, 8.155, 20.366], [3.832, 8.073, 22.627], [3.771, 1.204, 20.611], [7.83, 1.07, 24.204], [1.109, 1.068, 22.823], [10.496, 9.817, 23.108], [7.704, 3.011, 20.262], [6.263, 2.746, 18.485], [2.568, 6.024, 20.335], [5.243, 2.819, 23.105], [4.436, 0.536, 12.405], [7.747, 6.401, 20.636], [3.819, 10.463, 15.366], [1.107, 4.57, 22.827], [1.434, 6.317, 24.645], [3.876, 6.32, 24.581], [9.529, 9.959, 17.385], [6.681, 9.82, 24.632], [7.79, 1.282, 15.626], [0.188, 2.095, 16.361], [9.078, 4.575, 22.622], [3.83, 4.573, 22.624], [9.122, 6.318, 24.586], [7.574, 0.924, 18.677], [1.109, 8.063, 22.825], [0.644, 9.773, 18.972], [5.242, 9.82, 23.108], [3.684, 7.828, 20.541], [10.015, 9.846, 20.795], [6.358, 8.07, 22.815], [8.098, 3.367, 17.582], [7.501, 8.58, 18.461], [3.609, 4.591, 15.559], [0.222, 5.478, 16.357], [2.754, 10.309, 13.335], [1.881, 8.289, 19.718], [3.252, 8.367, 12.87], [3.559, 8.746, 16.884], [7.416, 9.85, 20.647], [2.726, 2.256, 14.542], [8.369, 8.604, 16.508], [10.187, 1.329, 18.984], [0.929, 6.366, 19.249], [1.128, 0.006, 14.904], [8.631, 4.014, 15.106], [10.103, 7.887, 18.894], [0.469, 9.482, 12.768], [2.727, 7.398, 15.324], [10.398, 6.217, 20.953], [4.705, 8.294, 18.88], [8.991, 4.988, 16.704], [1.238, 2.605, 19.446], [5.159, 1.09, 19.2], [6.962, 9.262, 15.614], [2.126, 5.787, 15.868], [6.037, 9.782, 19.113]]}, "structure_after_r2SCAN": {"cell_angstrom": [10.5, 10.5, 30.0], "elements": "O O O O O Si Si O O O O O O O Si O O Si O O O Si Si Si Si O O Si O O O Si O Si O O O O O O O Si O O O Si O Si O O Si Si O O Si O Si O O Si Si O O O Si O Si O O Si O Si O O O O Hf Hf O Hf Hf O O O O O O O O Hf O O Hf Hf O Hf O Hf Hf O O O Hf O Hf Hf O Hf O Hf O O O O Hf O Hf Hf O Hf O Hf O Hf O O O O O O O O O O O O O O O Hf Hf Hf O O O O O O Y O O Y O O Ta O Ta O O O O O O O Ta Ta O O Ta Ta", "tags": "00010000110000011110000101110100111110010010011010111110110100111001111021121221221111122221212221111121122211212212122211121112221211222121211211111111111111111111111111", "positions_angstrom": [[8.595, 2.858, 5.355], [7.49, 2.323, 7.666], [4.572, 2.184, 7.95], [4.666, 6.303, 11.556], [8.938, 7.068, 8.607], [7.246, 3.088, 6.256], [4.482, 1.883, 6.361], [7.182, 4.684, 6.539], [7.98, 3.526, 12.133], [3.254, 0.739, 9.849], [0.291, 10.341, 8.02], [3.583, 8.041, 5.903], [9.866, 8.601, 6.314], [5.073, 6.066, 6.468], [10.054, 2.414, 5.958], [10.223, 4.672, 11.534], [2.05, 5.984, 11.916], [4.694, 1.449, 9.394], [9.204, 1.169, 13.608], [5.875, 2.416, 5.676], [7.478, 7.368, 6.505], [3.532, 6.531, 6.507], [8.811, 2.454, 8.588], [4.436, 7.874, 11.905], [6.568, 6.095, 7.042], [8.716, 3.724, 9.558], [3.987, 8.604, 10.504], [2.845, 4.46, 14.398], [2.935, 6.519, 8.028], [3.276, 4.648, 10.119], [10.207, 0.818, 5.62], [3.209, 9.513, 6.491], [3.643, 4.335, 12.97], [9.92, 8.776, 11.787], [1.864, 7.122, 17.652], [9.386, 9.338, 15.115], [8.994, 1.143, 9.508], [2.65, 5.409, 5.694], [6.499, 6.269, 8.663], [5.343, 2.145, 10.73], [4.184, 0.282, 6.116], [2.167, 3.931, 6.235], [0.976, 5.89, 9.594], [8.343, 9.506, 8.132], [10.048, 2.59, 7.568], [7.655, 6.861, 9.627], [5.209, 10.539, 17.358], [9.527, 10.202, 9.03], [7.992, 5.85, 10.824], [0.786, 3.398, 5.531], [3.454, 5.252, 11.631], [10.086, 10.438, 14.138], [10.025, 9.427, 10.335], [5.369, 10.456, 9.102], [0.639, 5.949, 11.179], [2.064, 4.099, 7.869], [3.902, 9.772, 9.422], [1.394, 5.225, 14.328], [1.741, 9.798, 5.896], [8.703, 4.404, 11.017], [8.673, 8.107, 7.338], [3.147, 9.31, 8.093], [10.388, 7.271, 11.676], [5.857, 8.381, 12.498], [7.036, 9.079, 11.675], [3.262, 2.797, 5.83], [2.335, 5.307, 8.94], [7.186, 8.276, 10.268], [6.738, 0.162, 11.628], [5.569, 1.214, 12.1], [8.452, 8.884, 12.434], [0.245, 10.005, 6.43], [3.558, 3.395, 24.613], [2.36, 3.563, 20.676], [4.761, 3.384, 21.111], [1.117, 3.394, 24.674], [8.022, 2.722, 13.916], [2.266, 5.143, 24.248], [8.766, 8.643, 22.659], [8.743, 1.985, 17.184], [10.178, 6.893, 23.149], [8.807, 10.398, 24.61], [5.283, 2.68, 16.709], [9.941, 3.402, 20.98], [1.66, 1.193, 20.053], [4.425, 10.342, 20.941], [9.167, 5.856, 18.636], [8.806, 3.398, 24.612], [6.365, 3.395, 24.667], [2.265, 1.643, 24.247], [6.046, 1.646, 22.848], [4.687, 6.891, 21.056], [7.512, 5.145, 24.241], [3.812, 5.131, 20.496], [1.116, 10.392, 24.672], [10.179, 3.395, 23.143], [8.769, 1.652, 22.656], [5.495, 1.092, 15.622], [8.411, 1.753, 20.515], [4.82, 4.812, 18.848], [7.874, 7.132, 16.435], [6.136, 1.944, 13.506], [2.265, 8.642, 24.249], [0.835, 4.968, 19.057], [8.525, 5.287, 20.496], [4.927, 6.896, 23.139], [6.042, 5.146, 22.85], [7.513, 8.644, 24.241], [1.682, 10.606, 17.488], [1.719, 1.783, 16.177], [3.518, 1.646, 22.662], [1.934, 2.813, 17.937], [6.366, 6.896, 24.665], [3.559, 10.398, 24.619], [8.353, 8.692, 20.389], [3.517, 8.649, 22.662], [3.49, 1.772, 20.647], [7.515, 1.646, 24.239], [0.794, 1.644, 22.858], [10.181, 10.393, 23.143], [7.429, 3.571, 20.272], [5.975, 3.272, 18.464], [2.314, 6.584, 20.3], [4.928, 3.395, 23.14], [4.232, 0.509, 12.591], [7.49, 6.939, 20.649], [3.568, 10.832, 15.446], [0.792, 5.146, 22.862], [1.118, 6.893, 24.68], [3.561, 6.896, 24.616], [9.255, 10.479, 17.445], [6.366, 10.396, 24.667], [7.517, 1.719, 15.682], [-0.14, 2.53, 16.256], [8.763, 5.151, 22.657], [3.514, 5.149, 22.659], [8.807, 6.894, 24.621], [7.282, 1.457, 18.729], [0.794, 8.64, 22.86], [0.36, 10.329, 18.993], [4.927, 10.396, 23.144], [3.394, 8.387, 20.587], [9.732, 10.4, 20.818], [6.043, 8.646, 22.85], [7.822, 3.879, 17.589], [7.236, 9.114, 18.515], [3.416, 5.529, 15.577], [-0.076, 6.001, 16.273], [2.646, 9.986, 13.563], [1.614, 8.84, 19.704], [3.324, 8.116, 12.993], [3.268, 9.26, 17.025], [7.133, 10.395, 20.704], [2.749, 2.977, 14.986], [8.134, 9.062, 16.579], [9.888, 1.89, 19.014], [0.652, 6.904, 19.248], [0.954, 0.511, 14.774], [8.35, 4.419, 15.082], [9.819, 8.427, 18.886], [0.327, 9.624, 12.86], [2.149, 8.252, 15.299], [10.129, 6.81, 20.961], [4.45, 8.83, 18.96], [8.698, 5.453, 16.639], [0.95, 3.149, 19.474], [4.863, 1.648, 19.225], [6.748, 9.722, 15.674], [1.764, 6.514, 15.773], [5.774, 10.339, 19.167]]}, "run_times": ["melt and quench of 2 cells with the learned potential PET-MAD, 64 runs (170 atoms): 2,291 to 6,774 s each on 4 vCPUs (AMD EPYC, Intel Xeon).", "r²SCAN relaxation, 128 runs (170 atoms): 118 to 1,296 s each on 16 vCPUs (AMD EPYC, Intel Xeon).", "HSE06 single point, 4 runs (170 atoms): 442 to 1,157 s each on 16 vCPUs (AMD EPYC)."]}